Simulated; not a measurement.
{"formula": "MgNb2Se4", "space_group": "C2/m", "property": "plasma frequency and Fermi velocity", "method": {"name": "r²SCAN", "program": "The DFT code and BoltzTraP2 26.3.1", "known_error": "In our tests on 28 metals, its plasma frequencies missed the measured ones by 13% in the median and were mostly too high, most of all in the magnets Fe and FeSn, at 1.7 and 2.6 times the measured."}, "notes": ["BoltzTraP2 interpolated the bands from 1513 irreducible k-points. The sums over the Fermi surface are at 300 K, without spin–orbit coupling. The plasma frequency is Drude's, unscreened. All electrons are taken to have one mean free path λ, which isn't calculated. Correlations that make electrons heavier are left out.", "These are the figures of the magnetic order that is given, and can change much with that order."], "caution": "Some of these results are doubtful; see the notes after them.", "structure": {"cell": {"a": 14.298, "b": 3.545, "c": 6.334, "beta": 114.52}, "sites": [["Mg", "2a", 0, 0, 0], ["Nb", "4i", 0.2546, 0, 0.3172], ["Se", "4i", 0.1082, 0, 0.4588], ["Se", "4i", 0.357, 0, 0.0161]], "relaxed_in": "r²SCAN", "starting_structure": "a calculated one from the Alexandria database"}, "values": {"plasma_frequency_eV": 1.47, "rms_fermi_velocity_1e5_m_per_s": 3.03, "resistivity_times_mean_free_path_1e-16_ohm_m2": 73.9, "lowest_plasma_frequency_eV": 1.16, "highest_plasma_frequency_eV": 1.8, "resistivity_times_mean_free_path_along_best_axis_1e-16_ohm_m2": 53.6, "resistivity_times_mean_free_path_along_worst_axis_1e-16_ohm_m2": 100}, "ground_state": {"method": "r²SCAN", "program": "dft", "energy_above_hull_meV_per_atom": 34, "magnetic_order": "antiferromagnetic"}, "notes_on_the_results": {"notes": ["The plasma frequency is 1.80 eV along b, 1.37 at 16° from the normal to the bc plane and 1.16 at 16° from c, with a root mean square of 1.47. On their own k-mesh, these sums have 0.19 states per eV and atom at the Fermi level.", "The resistivity times λ is 53.6 × 10⁻¹⁶ Ω m² along b, 83.5 at 19° from [101] and 100 at 20° from c, with a harmonic mean of 73.9.", "In this method it has few carriers, whose number rests on a slight overlap of the bands, so these figures are only rough.", "The remaining notes are on the crystal's structure and ground state.", "Each spin is spread over several atoms or lies between them. The spin density's absolute value adds up to 0.39 μB per formula unit, and the moments within atomic spheres, without their signs, to 0.23. The state that counts as parallel spins has a net moment of 0.25 μB per formula unit, though part of that state's own spin density is opposed, so that its absolute value adds up to 0.33. DFT often gives a metal weak moments that the real one lacks, so this one's may not be real."]}, "run_times": {"this_property": ["r²SCAN single point with band energies (14 atoms, 384 k-points, bands at 88 k-points, spin-polarised): 4.2 min on 4 vCPUs (Intel Xeon).", "r²SCAN single point with band energies, 8 runs (14 atoms, 384 k-points, spin-polarised): from 64 s to 9.0 min (both of those: bands at 320 k-points) on 16 vCPUs (Intel Xeon), summing to 21 min.", "BoltzTraP2, band interpolation and Boltzmann transport, 4 runs (14 atoms, 12 bands): from 5 s (88 irreducible k-points) to 15 s (1,513 irreducible k-points) on 4 vCPUs (AMD EPYC), summing to 31 s.", "Together these used 5.9 vCPU-hours."]}}